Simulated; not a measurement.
{"formula": "NaGa2PaBr8", "space_group": "P2/m", "property": "spin–orbit splittings at the band edges", "method": {"name": "r²SCAN with spin–orbit coupling", "program": "dft", "known_error": "In our tests on 11 semiconductors with no atom heavier than tellurium, r²SCAN's split-off energies were typically 5% under the measured ones (in Carrier and Wei, arXiv:cond-mat/0403409), while its gaps are usually too narrow, and its spin splittings have had only one test against measurement (Sakano et al., arXiv:1205.3005)."}, "notes": ["The bands, and so the gap, were made self-consistent with spin–orbit coupling, with no atom moved.", "The crystal has an inversion, which with time reversal keeps every level twofold, so no band's spins are split.", "Coordinates of k are in the reciprocal axes of the conventional cell.", "The remaining notes are on the crystal's structure and ground state.", "Few compounds of Pa have been made, so a missing competing phase is likelier than usual.", "Where empty 5f levels set the gap, that in r²SCAN+rVV10 can be far narrower than a hybrid functional's, and we haven't tested it against measurement.", "With spin–orbit coupling a gap in r²SCAN+rVV10 is usually too narrow, so it needn't be nearer the real one than the gap without."], "values": {"r²SCAN_gap_without_the_coupling_eV": 0.64, "r²SCAN_gap_with_the_coupling_eV": 0.51, "valence_top_at": "zone-boundary point k = (0.5, 0, 0)", "conduction_bottom_at": "zone-boundary point k = (0, 0.5, 0.5)", "valence_spin_splitting_meV": 0, "valence_spin_splitting_coefficient_α_eV_Å": 0, "conduction_spin_splitting_meV": 0, "conduction_spin_splitting_coefficient_α_eV_Å": 0}, "structure": {"cell": {"a": 6.723, "b": 8.506, "c": 7.112, "beta": 91.56}, "sites": [["Na", "1a", 0, 0, 0], ["Ga", "2l", 0.5, 0.2267, 0.5], ["Pa", "1b", 0, 0.5, 0], ["Br", "2m", 0.258, 0, 0.3422], ["Br", "2n", 0.2064, 0.5, 0.3274], ["Br", "4o", 0.2438, 0.2704, 0.8657]], "relaxed_in": "r²SCAN+rVV10", "starting_structure": "a calculated one from the Alexandria database"}, "ground_state": {"method": "r²SCAN+rVV10", "program": "dft", "energy_above_hull_meV_per_atom": 111, "magnetic_order": "none"}, "notes_on_the_results": {"notes": ["Without the coupling, neither edge is a threefold level that lies clear of the other bands, so no split-off energy is given."]}, "run_times": {"this_property": ["r²SCAN single point, 2 runs (12 atoms): 12 s (24 k-points) and 31 s (96 k-points) on 4 vCPUs (Intel Xeon).", "r²SCAN single point with band energies, 3 runs (12 atoms, 60 k-points): from 9 s (bands at 30 k-points) to 16 s (bands at 56 k-points) on 16 vCPUs (Intel Xeon), summing to 39 s.", "r²SCAN+SOC single point with band energies (12 atoms, 36 k-points, with a search for the band edges over many further k-points): 10 s on 16 vCPUs (AMD EPYC).", "Together these used 16 vCPU-minutes."]}}